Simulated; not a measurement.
{"formula": "LaRhO3", "space_group": "Cmcm", "property": "electric field gradients and quadrupole couplings", "method": {"name": "r²SCAN", "program": "dft", "known_error": "In our tests on 74 crystals, 83 quadrupole couplings of various elements lay typically 10% from the measured ones, and within 25% four times in five, though small ones can be far off."}, "notes": ["The gradients are for atoms at rest. Vzz is the tensor's principal value of largest size. A coupling is the size of eQVzz/h, for the isotope's tabulated quadrupole moment Q (Stone, IAEA, INDC(NDS)-0833, 2021). A site's number counts its element's sites in the structure's order."], "caution": "Some of these results are doubtful; see the notes after them.", "structure": {"cell": {"a": 3.313, "b": 9.733, "c": 7.65}, "sites": [["La", "4c", 0, 0.2475, 0.25], ["Rh", "4a", 0, 0, 0], ["O", "4c", 0, 0.9242, 0.25], ["O", "8f", 0, 0.3716, 0.5467]], "relaxed_in": "r²SCAN", "starting_structure": "a calculated one from the Alexandria database"}, "values": {"sites": {"La": {"Vzz_1e21_V_per_m2": -2.93, "asymmetry": 0.94, "Vzz_axis": "along b", "isotope": "139La", "quadrupole_coupling_size_MHz": 14.6, "highest_NQR_line_MHz": 2.83}, "Rh": {"Vzz_1e21_V_per_m2": -10.2, "asymmetry": 0.6}, "O1": {"Vzz_1e21_V_per_m2": 10.5, "asymmetry": 0.93, "isotope": "17O", "quadrupole_coupling_size_MHz": 6.51, "highest_NQR_line_MHz": 1.74}, "O2": {"Vzz_1e21_V_per_m2": -9.91, "asymmetry": 0.56, "isotope": "17O", "quadrupole_coupling_size_MHz": 6.13, "highest_NQR_line_MHz": 1.75}}}, "ground_state": {"method": "r²SCAN", "program": "dft", "energy_above_hull_meV_per_atom": 65, "magnetic_order": "none"}, "notes_on_the_results": {"notes": ["Where the asymmetry is near 1, Vzz's sign and axis say little.", "The remaining notes are on the crystal's structure and ground state.", "The crystal lies 65 meV per atom above another structure of this formula, a measured one (COD 4511446) in space group Pnma.", "In our tests on compounds of Rh, Ir, Pd, Pt or Au with oxygen or a halogen, so narrow a gap in r²SCAN was typically 45 to 65% narrower than HSE06's, which may itself be too wide."]}, "run_times": {"this_property": ["r²SCAN single point with electric field gradients (10 atoms, 288 k-points): 14 s on 4 vCPUs (Intel Xeon)."]}}